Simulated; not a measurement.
{"formula": "RhPSe", "space_group": "Pbca", "property": "spin–orbit splittings at the band edges", "method": {"name": "r²SCAN with spin–orbit coupling", "program": "dft", "known_error": "In our tests on 11 semiconductors with no atom heavier than tellurium, r²SCAN's split-off energies were typically 5% under the measured ones (in Carrier and Wei, arXiv:cond-mat/0403409), while its gaps are usually too narrow, and its spin splittings have had only one test against measurement (Sakano et al., arXiv:1205.3005)."}, "notes": ["The bands, and so the gap, were made self-consistent with spin–orbit coupling, with no atom moved.", "The crystal has an inversion, which with time reversal keeps every level twofold, so no band's spins are split.", "Coordinates of k are in the reciprocal axes of the conventional cell."], "values": {"r²SCAN_gap_without_the_coupling_eV": 1.08, "r²SCAN_gap_with_the_coupling_eV": 1.08, "valence_top_at": "near k = (0, 0.4, 0.15)", "conduction_bottom_at": "near k = (0.43, 0.36, 0.01)", "valence_spin_splitting_meV": 0, "valence_spin_splitting_coefficient_α_eV_Å": 0, "conduction_spin_splitting_meV": 0, "conduction_spin_splitting_coefficient_α_eV_Å": 0}, "structure": {"cell": {"a": 5.832, "b": 5.898, "c": 11.746}, "sites": [["Rh", "8c", 0.0169, 0.1825, 0.1183], ["P", "8c", 0.1191, 0.6839, 0.5667], ["Se", "8c", 0.1152, 0.0812, 0.3255]], "relaxed_in": "r²SCAN", "starting_structure": "a guess, made by putting other elements into another crystal's structure, and relaxing or resizing it with learned potentials"}, "ground_state": {"method": "r²SCAN", "program": "dft", "energy_above_hull_meV_per_atom": 5, "magnetic_order": "none"}, "notes_on_the_results": {"notes": ["Without the coupling, neither edge is a threefold level that lies clear of the other bands, so no split-off energy is given.", "The remaining notes are on the crystal's structure and ground state.", "The crystal lies 5 meV per atom above another structure of this formula, one from Alexandria in space group Pca2_1.", "At its size, the gap in r²SCAN is typically 20 to 40% too narrow, by our tests, and can be under half the real one."]}, "run_times": {"this_property": ["r²SCAN+SOC single point with band energies (24 atoms, 24 k-points, with a search for the band edges over many further k-points): 60 s on 16 vCPUs (Intel Xeon)."]}}